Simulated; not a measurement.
{"material": "amorphous SiO₂/largely crystalline HfO₂ with an oxide layer of 75% Ba and 25% Pb", "family": "dipole layers between amorphous silica and largely crystalline hafnia", "design": {"dopant": "Pb", "codopant": "Ba", "share": 75}, "added_cations_1e14_per_cm2": {"Ba": 5.44, "Pb": 1.81}, "method": "Learned potentials made this structure. NEP89 quenched the two films, and PET-MAD relaxed them, and then, with every mass set to 25 u, melted the middle of the stack at 5000 K, held it at 3200 K for 4.5 ps, cooled it to 1400 K in 9 ps and then to 100 K, and relaxed it. r²SCAN at 500 eV (PAW, Γ point, dipole correction) then relaxed it for up to 12 steps, towards 0.12 eV/Å. Atoms tagged 0 stayed where the potentials put them, and those tagged 2 moved as one body. The undoped stacks' and crystalline oxides' values were calculated beforehand in the DFT code, with the same PAW files. A threshold shift is the vacuum step of a blank, which is the same stack with a layer of HfO₂, less this stack's.", "check_against_measurements": "This method missed its check: for six elements, differences between mean shifts were 0.32 V off, where 0.25 was allowed and predicting no change gives 0.44. That supports a large change's direction, and not its size. The other quantities are unchecked. No measured shift was compared for Ba. No measured shift was compared for Pb.", "limits": "There is no silicon channel, gate metal or fixed charge, and the layer was put at the interface by hand. The potentials have no explicit long-range electrostatics. PET-MAD's energies favour large dipoles more than r²SCAN's do, so it probably exaggerates differences between layers. The slab's free faces can set its gap. The melt's height is fixed by an assumed volume for each oxide, which the added thickness mostly repeats.", "note": "This is one small glass. Its step scatters from glass to glass by 0.6 to 1.2 V, depending on the layer, so only the mean of many is a prediction. A state's shares are as the DFT code divides it among the atoms, and another division would give other shares.", "zero_of_the_shifts": "The blank only adds HfO₂ to HfO₂, which should shift nothing, yet its vacuum step lies 0.26 ± 0.05 V from that of the stack with no layer, for an unknown cause. So the zero of these shifts is unsure by about that much, and those from the blank were mostly more negative than the measured ones.", "threshold_shift_of_all_cells_V": {"mean": -1.368, "standard_error": 0.085, "cells": 128, "mean_from_the_stack_with_no_layer": -1.103}, "r2SCAN": {"vacuum_step_hafnia_less_silica_eV": -0.402, "slab_gap_eV": 4.116, "highest_filled_state_shares": {"Si": 0.01, "O": 0.88, "Hf": 0.04, "Ba": 0.01, "Pb": 0.06}, "lowest_empty_state_shares": {"Si": 0.04, "O": 0.51, "Hf": 0.05, "Ba": 0.15, "Pb": 0.25}, "threshold_shift_V": -2.0, "largest_force_left_eV_per_angstrom": 0.108, "dopants": {"Ba": {"effective_coordination_number": 6.11, "oxygen_bond_angstrom": 2.76, "share_of_its_oxygens_on_Si": 0.44, "share_of_its_oxygens_on_Hf": 0.65}, "Pb": {"effective_coordination_number": 4.15, "oxygen_bond_angstrom": 2.451, "share_of_its_oxygens_on_Si": 0.9, "share_of_its_oxygens_on_Hf": 0.3}}, "Si_O_Si_bridges": 42, "oxygens_on_one_Si": 12, "O_O_bonds": 0}, "structure_from_the_learned_potentials": {"cell_angstrom": [10.5, 10.5, 30.0], "elements": "Si O O O O O Si Si Si O O Si O O O O Si O Si O O Si Si O O O Si O O Si O O Si Si O Si O Si O O Si Si Si O O O O O Si O O O O O O O O O Si O O O Si O Si O Si O O O Si O Hf Hf Hf O O O O O O O O O O O O Hf Hf Hf O O Hf Hf Hf O Hf Hf O Hf Hf O O O O O Hf O O O Hf Hf O Hf O O O Hf O Hf O O O O O O O O Hf O O O O O O Hf Hf Hf O Hf O O O O Ba Ba O O Pb Ba O O Ba O O O O Ba Pb Ba", "tags": "1110001011101001010110000001010001111000110010010101001010110110100101012222112221122111111211222121212111221111211122122111122222122121222111221111111111111111", "positions_angstrom": [[9.653, 6.574, 11.148], [8.844, 5.48, 10.136], [6.215, 8.742, 10.313], [1.648, 9.165, 5.844], [3.771, 7.743, 5.466], [7.476, 1.032, 6.107], [2.671, 1.924, 15.311], [8.667, 5.42, 8.52], [4.678, 6.393, 13.501], [4.218, 1.778, 15.677], [5.906, 3.262, 11.393], [5.131, 8.196, 6.253], [9.102, 10.242, 12.461], [7.151, 5.95, 8.4], [3.136, 3.356, 7.409], [5.778, 6.922, 12.349], [9.757, 3.975, 6.498], [4.337, 4.766, 13.492], [4.71, 3.02, 7.382], [1.684, 0.664, 15.072], [1.96, 4.352, 9.528], [0.182, 9.459, 6.46], [2.316, 7.725, 6.162], [6.136, 0.165, 8.129], [9.752, 8.157, 6.123], [8.655, 4.036, 7.686], [6.038, 0.501, 6.57], [1.761, 8.983, 11.938], [9.465, 2.635, 5.693], [1.145, 4.54, 10.929], [4.958, 1.707, 6.443], [1.26, 6.576, 5.743], [10.224, 6.617, 6.308], [3.107, 8.201, 11.663], [1.907, 2.715, 16.536], [4.979, 2.297, 10.51], [8.858, 8.832, 14.687], [5.891, 5.716, 7.411], [1.317, 1.88, 8.711], [0.708, 3.971, 7.215], [6.496, 10.219, 9.654], [2.746, 4.345, 13.593], [0.189, 0.71, 8.87], [9.818, 6.382, 7.879], [6.843, 9.223, 12.931], [0.458, 9.828, 8.036], [9.933, 0.17, 5.744], [5.862, 0.866, 10.571], [9.016, 1.282, 6.46], [0.086, 3.37, 11.138], [6.062, 6.858, 6.237], [10.469, 0.265, 10.4], [9.345, 1.273, 8.081], [4.539, 5.926, 8.303], [3.463, 7.595, 10.162], [2.402, 7.455, 7.773], [9.439, 8.151, 10.683], [9.585, 5.311, 5.57], [9.269, 9.726, 10.926], [3.496, 1.955, 10.97], [4.741, 8.423, 7.824], [4.378, 9.176, 12.047], [8.08, 9.897, 13.745], [5.104, 2.772, 8.926], [5.845, 8.508, 11.898], [5.697, 9.625, 5.747], [1.774, 3.389, 8.28], [0.676, 6.118, 10.871], [5.662, 4.224, 6.812], [3.274, 7.069, 12.912], [3.788, 7.325, 8.579], [8.107, 10.327, 9.947], [4.435, 4.522, 24.094], [7.936, 9.774, 24.112], [6.185, 1.857, 22.997], [7.935, 0.742, 22.72], [2.934, 6.989, 20.9], [1.034, 0.882, 18.538], [6.187, 8.48, 24.481], [4.436, 3.268, 22.509], [7.939, 8.523, 22.527], [8.123, 7.693, 18.538], [2.629, 9.597, 19.898], [6.183, 5.669, 24.527], [6.182, 0.423, 24.533], [3.602, 4.498, 17.993], [9.804, 2.002, 20.832], [2.06, 8.52, 17.826], [1.134, 0.394, 20.417], [5.334, 9.38, 17.459], [4.323, 7.8, 18.426], [4.435, 0.741, 22.712], [8.794, 8.598, 16.774], [9.773, 6.323, 18.741], [4.435, 9.776, 24.109], [0.935, 0.742, 22.713], [0.935, 4.523, 24.099], [8.29, 3.206, 20.331], [4.438, 8.521, 22.526], [7.818, 1.868, 16.371], [7.934, 4.521, 24.098], [2.222, 6.902, 16.73], [2.685, 0.426, 24.53], [5.9, 9.678, 19.46], [6.67, 1.921, 20.594], [8.719, 9.994, 20.136], [2.687, 7.111, 23.006], [9.682, 3.23, 24.473], [8.394, 4.95, 19.47], [6.232, 0.742, 17.439], [4.242, 8.32, 20.401], [0.363, 0.822, 16.672], [9.688, 8.482, 24.483], [7.924, 8.205, 20.456], [9.458, 6.651, 16.654], [0.505, 9.24, 16.57], [7.936, 5.997, 22.714], [9.684, 1.86, 23.001], [5.282, 6.637, 14.942], [9.687, 7.113, 23.008], [2.687, 5.67, 24.527], [3.465, 9.914, 17.12], [6.091, 7.352, 20.868], [6.769, 8.454, 16.47], [2.445, 1.744, 20.827], [2.686, 3.23, 24.465], [0.931, 3.269, 22.515], [9.686, 0.425, 24.534], [2.685, 1.859, 22.996], [7.935, 3.27, 22.512], [0.718, 4.925, 18.398], [9.685, 5.67, 24.527], [0.937, 5.994, 22.713], [0.556, 7.841, 18.888], [0.936, 8.52, 22.526], [7.394, 0.606, 19.21], [0.935, 9.776, 24.108], [6.186, 7.112, 23.006], [6.184, 3.228, 24.466], [2.031, 4.893, 16.918], [8.069, 2.398, 18.44], [9.676, 2.208, 15.944], [4.437, 5.995, 22.709], [2.685, 8.482, 24.48], [5.787, 5.802, 17.533], [0.966, 7.712, 14.315], [7.593, 0.709, 14.561], [2.693, 2.733, 13.862], [1.828, 1.055, 12.08], [2.209, 4.568, 20.535], [2.194, 4.567, 12.134], [8.843, 0.085, 17.321], [8.238, 2.718, 10.646], [9.468, 7.054, 20.833], [1.98, 5.069, 14.799], [9.269, 6.416, 12.671], [6.907, 3.46, 15.577], [7.838, 5.908, 14.565], [5.613, 2.413, 13.939], [3.803, 1.808, 18.402]]}, "structure_after_r2SCAN": {"cell_angstrom": [10.5, 10.5, 30.0], "elements": "Si O O O O O Si Si Si O O Si O O O O Si O Si O O Si Si O O O Si O O Si O O Si Si O Si O Si O O Si Si Si O O O O O Si O O O O O O O O O Si O O O Si O Si O Si O O O Si O Hf Hf Hf O O O O O O O O O O O O Hf Hf Hf O O Hf Hf Hf O Hf Hf O Hf Hf O O O O O Hf O O O Hf Hf O Hf O O O Hf O Hf O O O O O O O O Hf O O O O O O Hf Hf Hf O Hf O O O O Ba Ba O O Pb Ba O O Ba O O O O Ba Pb Ba", "tags": "1110001011101001010110000001010001111000110010010101001010110110100101012222112221122111111211222121212111221111211122122111122222122121222111221111111111111111", "positions_angstrom": [[9.67, 6.576, 11.121], [8.847, 5.482, 10.132], [6.215, 8.762, 10.285], [1.648, 9.165, 5.844], [3.771, 7.743, 5.466], [7.476, 1.032, 6.107], [2.769, 1.947, 15.176], [8.667, 5.42, 8.52], [4.693, 6.442, 13.477], [4.316, 1.796, 15.532], [5.947, 3.314, 11.345], [5.131, 8.196, 6.253], [9.113, 10.279, 12.402], [7.151, 5.95, 8.4], [3.136, 3.356, 7.409], [5.79, 6.951, 12.315], [9.757, 3.975, 6.498], [4.397, 4.814, 13.452], [4.71, 3.02, 7.382], [1.78, 0.704, 14.887], [1.986, 4.376, 9.497], [0.182, 9.459, 6.46], [2.316, 7.725, 6.162], [6.136, 0.165, 8.129], [9.752, 8.157, 6.123], [8.655, 4.036, 7.686], [6.038, 0.501, 6.57], [1.762, 9.001, 11.901], [9.465, 2.635, 5.693], [1.183, 4.588, 10.895], [4.958, 1.707, 6.443], [1.26, 6.576, 5.743], [10.224, 6.617, 6.308], [3.115, 8.228, 11.642], [2.029, 2.733, 16.409], [5.014, 2.32, 10.507], [8.921, 8.857, 14.592], [5.891, 5.716, 7.411], [1.317, 1.88, 8.711], [0.708, 3.971, 7.215], [6.515, 10.238, 9.648], [2.813, 4.376, 13.505], [0.189, 0.71, 8.87], [9.818, 6.382, 7.879], [6.863, 9.236, 12.891], [0.458, 9.828, 8.036], [9.933, 0.17, 5.744], [5.921, 0.899, 10.574], [9.016, 1.282, 6.46], [0.13, 3.422, 11.129], [6.062, 6.858, 6.237], [10.487, 0.256, 10.388], [9.345, 1.273, 8.081], [4.539, 5.926, 8.303], [3.474, 7.606, 10.152], [2.402, 7.455, 7.773], [9.429, 8.147, 10.657], [9.585, 5.311, 5.57], [9.282, 9.723, 10.889], [3.543, 1.957, 10.982], [4.741, 8.423, 7.824], [4.387, 9.205, 12.018], [8.11, 9.915, 13.682], [5.104, 2.772, 8.926], [5.851, 8.53, 11.868], [5.697, 9.625, 5.747], [1.774, 3.389, 8.28], [0.692, 6.155, 10.802], [5.662, 4.224, 6.812], [3.289, 7.101, 12.881], [3.788, 7.325, 8.579], [8.128, 10.319, 9.906], [4.594, 4.602, 23.904], [8.094, 9.855, 23.922], [6.344, 1.938, 22.807], [8.094, 0.823, 22.53], [3.094, 7.08, 20.704], [1.131, 0.943, 18.376], [6.346, 8.56, 24.291], [4.595, 3.349, 22.319], [8.098, 8.604, 22.336], [8.235, 7.693, 18.38], [2.748, 9.676, 19.71], [6.342, 5.749, 24.336], [6.341, 0.503, 24.343], [3.728, 4.527, 17.888], [9.958, 2.051, 20.642], [2.192, 8.563, 17.693], [1.257, 0.494, 20.258], [5.421, 9.441, 17.235], [4.418, 7.881, 18.245], [4.594, 0.822, 22.522], [8.941, 8.654, 16.679], [9.915, 6.354, 18.58], [4.594, 9.856, 23.919], [1.094, 0.823, 22.522], [1.094, 4.604, 23.909], [8.432, 3.255, 20.152], [4.596, 8.602, 22.335], [7.943, 1.939, 16.225], [8.093, 4.602, 23.907], [2.324, 6.912, 16.634], [2.844, 0.506, 24.34], [5.929, 9.791, 19.252], [6.789, 1.997, 20.425], [8.795, 10.047, 19.935], [2.846, 7.192, 22.816], [9.841, 3.31, 24.282], [8.496, 4.998, 19.292], [6.349, 0.789, 17.235], [4.379, 8.441, 20.223], [0.468, 0.853, 16.519], [9.847, 8.562, 24.292], [8.082, 8.239, 20.286], [9.606, 6.699, 16.496], [0.613, 9.282, 16.409], [8.095, 6.078, 22.524], [9.843, 1.941, 22.811], [5.264, 6.73, 14.92], [9.846, 7.193, 22.817], [2.846, 5.751, 24.337], [3.542, 9.968, 16.909], [6.232, 7.432, 20.661], [6.9, 8.485, 16.346], [2.598, 1.822, 20.636], [2.845, 3.31, 24.274], [1.09, 3.35, 22.325], [9.845, 0.505, 24.344], [2.844, 1.939, 22.805], [8.094, 3.35, 22.322], [0.85, 4.94, 18.289], [9.844, 5.75, 24.337], [1.096, 6.075, 22.523], [0.622, 7.937, 18.695], [1.095, 8.601, 22.335], [7.465, 0.661, 19.033], [1.094, 9.857, 23.918], [6.345, 7.193, 22.815], [6.343, 3.308, 24.276], [2.158, 4.915, 16.813], [8.17, 2.456, 18.27], [9.793, 2.231, 15.741], [4.596, 6.075, 22.518], [2.844, 8.563, 24.289], [5.941, 5.871, 17.587], [0.98, 7.642, 14.27], [7.638, 0.742, 14.464], [2.775, 2.768, 13.738], [1.852, 1.06, 12.089], [2.418, 4.638, 20.394], [2.275, 4.653, 12.053], [8.962, 0.146, 17.17], [8.288, 2.702, 10.735], [9.622, 7.087, 20.651], [2.022, 5.071, 14.708], [9.326, 6.404, 12.65], [7.009, 3.524, 15.455], [7.82, 6.033, 14.53], [5.709, 2.449, 13.858], [3.935, 1.841, 18.26]]}, "run_times": ["melt and quench of 2 cells with the learned potential PET-MAD, 64 runs (160 atoms): 2,989 to 5,808 s each on 4 vCPUs (AMD EPYC, Intel Xeon).", "r²SCAN relaxation, 128 runs (160 atoms): 133 to 1,210 s each on 16 vCPUs (AMD EPYC, Intel Xeon).", "HSE06 single point, 4 runs (160 atoms): 426 to 1,100 s each on 16 vCPUs (AMD EPYC, Intel Xeon)."]}